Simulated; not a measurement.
{"formula": "Cu3Au", "space_group": "Pm-3m", "property": "relaxed structure and ground state", "method": {"name": "revPBE+D3", "program": "dft", "in_general": "The crystal is relaxed with density functional theory in a plane-wave PAW code, using revPBE+D3, with spin. That is revPBE, a GGA functional, with the D3(BJ) correction for dispersion forces. DFT starts from a learned potential's guess (PET-MAD or PET-OMat) where that lies near the starting structure, and from the starting structure too where the guess goes far. A few collinear magnetic orders are tried wherever a moment survives, and the relaxation keeps the starting symmetry unless such an order lowers it. All this is at 0 K, for perfectly ordered crystals, without zero-point energy, spin–orbit coupling or a Hubbard U.", "caveats": ["It also exists as a random alloy. This is the ordered form, which has the same cubic axes."]}, "values": {"volume_Å3_per_atom": 12.55, "density_g_per_cm3": 12.82, "formation_energy_eV_per_atom": -0.024, "band_gap_eV": 0.0, "magnetic_order": "none"}, "structure": {"cell": {"a": 3.689}, "sites": [["Cu", "3c", 0, 0.5, 0.5], ["Au", "1a", 0, 0, 0]], "relaxed_in": "revPBE+D3", "starting_structure": "a measured one from the Crystallography Open Database", "before_relaxation": {"space_group": "Pm-3m", "cell": {"a": 3.74}, "sites": [["Cu", "3c", 0, 0.5, 0.5], ["Au", "1a", 0, 0, 0]]}}, "measured": ["Measured at an unlisted temperature: a = 3.740 Å (Crystal Structures, page 89, 1973; COD 9013496). The relaxed volume is 4.0% smaller."], "notes_on_the_results": {"notes": ["Relaxed Cu₃Au: space group Pm-3m, 4 atoms in the primitive cell, 12.55 Å³ per atom, 12.82 g/cm³", "Neighbours: Cu has 8 Cu at 2.61 Å and 4 Au at 2.61 Å [cuboctahedron]. Au has 12 Cu at 2.61 Å [cuboctahedron]. The shortest Au–Au distance is 3.69 Å.", "Formation energy: −0.024 eV per atom, from fcc Cu (space group Fm-3m) and fcc Au (space group Fm-3m).", "Magnetism: no moments. No lower state came from starting with parallel spins.", "Band gap (revPBE+D3): none, so it is a metal. The density of states at the Fermi level, averaged over about 0.1 eV, is 0.27 per eV per atom."]}, "run_times": {"this_calculation": ["revPBE+D3 single point, 4 runs (4 atoms): from 4 s (686 k-points, light settings) to 6 s (256 k-points, spin-polarised) on 4 vCPUs (AMD EPYC), summing to 19 s.", "revPBE+D3 relaxation, 2 runs (4 atoms): 6 s (686 k-points, 5 steps) and 9 s (4,394 k-points, 2 steps) on 4 vCPUs (AMD EPYC).", "revPBE+D3 single point with band energies (4 atoms, 864 k-points, bands at 176 k-points): 6 s on 4 vCPUs (AMD EPYC).", "s-dftd3, D3 dispersion energies at several volumes (4 atoms): 1 s on 4 vCPUs (AMD EPYC).", "Together these used 2.7 vCPU-minutes."]}}